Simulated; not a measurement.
{"formula": "Rb2NaIrO6", "space_group": "Fm-3m", "property": "effective masses", "method": {"name": "r²SCAN without spin–orbit coupling or phonons, as the bare bands' conductivity masses, averaged over each edge's carriers at 300 K", "program": "The DFT code and BoltzTraP2 26.3.1"}, "notes": ["The distance to the next band is the least at one k-point, among the states within 0.1 eV of the edge.", "Spin–orbit coupling on its heavy atoms can change the masses markedly."], "caution": "Some of these results are doubtful; see the notes after them.", "structure": {"cell": {"a": 8.432}, "sites": [["Rb", "8c", 0.25, 0.25, 0.25], ["Na", "4a", 0, 0, 0], ["Ir", "4b", 0.5, 0.5, 0.5], ["O", "24e", 0.2819, 0, 0]], "relaxed_in": "r²SCAN", "starting_structure": "a calculated one from the Alexandria database"}, "values": {"electron_mass_mₑ": 1.2, "electron_density_of_states_mass_mₑ": 2.6, "effective_density_of_conduction_states_at_300_K_per_cm3": 1e+20, "conduction_bottom_at": "X", "distance_to_the_next_conduction_band_eV": 0.56, "hole_mass_mₑ": 4.2, "hole_density_of_states_mass_mₑ": 13, "effective_density_of_valence_states_at_300_K_per_cm3": 1.2e+21, "valence_top_at": "Γ", "distance_to_the_next_valence_band_eV": 0.0}, "ground_state": {"method": "r²SCAN", "program": "dft", "energy_above_hull_meV_per_atom": 73, "magnetic_order": "none"}, "notes_on_the_results": {"notes": ["Three bands meet at the valence top, to within 5 meV.", "The gap of these bands, 0.55 eV, is well under HSE06's with spin–orbit coupling, 1.29, so their edges may be other states than the real ones, or have other shapes.", "The remaining notes are on the crystal's structure and ground state.", "In our tests on compounds of Rh, Ir, Pd, Pt or Au with oxygen or a halogen, so narrow a gap in r²SCAN was typically 45 to 65% narrower than HSE06's, which may itself be too wide."], "on_the_method": {"known_error": "We have no test on bands as narrow as its holes', whose masses depend strongly on the functional, and whose real carriers often hop as small polarons."}}, "run_times": {"this_property": ["r²SCAN single point with band energies, 3 runs (10 atoms, 6×6×6 k-mesh): from 6 s (bands at 20 k-points) to 13 s (bands at 115 k-points) on 4 vCPUs (Intel Xeon), summing to 30 s.", "r²SCAN single point with band energies, 2 runs (10 atoms, 6×6×6 k-mesh, bands at 320 k-points): 9 to 14 s each on 16 vCPUs (Intel Xeon).", "BoltzTraP2, band interpolation and Boltzmann transport (10 atoms, 6 bands, 191 irreducible k-points): 7 s on 4 vCPUs (Intel Xeon).", "Together these used 8.6 vCPU-minutes."]}}